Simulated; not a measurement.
{"formula": "Tl2CeGeSe4", "space_group": "P2/m", "property": "refractive index and optical absorption", "method": {"name": "r²SCAN+rVV10 by independent particles, moved to HSE06's gap, without excitons, local fields, phonons or spin–orbit coupling", "program": "dft", "known_error": "In our tests on 54 crystals with direct gaps over 1.2 eV, it missed the refractive index measured below the gap by 3% on average, while Abbe numbers were about a quarter too high, and absorption near the edge was often only half the measured."}, "notes": ["The onsets share the error of HSE06's gap. In our three tests on gaps that end in an empty f level, HSE06 without spin–orbit coupling lay 0 to 1.1 eV above the measured optical gap.", "Coordinates of k are in the reciprocal axes of the conventional cell.", "The remaining notes are on the crystal's structure and ground state.", "r²SCAN leaves the 4f electron of trivalent Ce at the Fermi level, which can make an insulator a metal. A partly filled 4f shell has several states in r²SCAN, and a calculation can end in one that is up to 0.1 eV per atom above the lowest.", "The ground state's two gaps alone don't show whether spin–orbit coupling has inverted the bands.", "With spin–orbit coupling a gap in r²SCAN+rVV10 is usually too narrow, unless the bands are inverted, so it needn't be nearer the real one than the gap without."], "caution": "Some of these results are doubtful; see the notes after them.", "structure": {"cell": {"a": 7.188, "b": 4.175, "c": 7.854, "beta": 107.42}, "sites": [["Tl", "1a", 0, 0, 0], ["Tl", "1e", 0.5, 0.5, 0], ["Ce", "1f", 0, 0.5, 0.5], ["Ge", "1g", 0.5, 0, 0.5], ["Se", "2m", 0.2386, 0, 0.7054], ["Se", "2n", 0.2648, 0.5, 0.2986]], "relaxed_in": "r²SCAN+rVV10", "starting_structure": "a calculated one from the Alexandria database"}, "values": {"refractive_index_at_long_wavelengths": 3.42, "electronic_permittivity": 11.7, "refractive_index_at_589_nm": 4.01, "refractive_index_at_589_nm_by_polarisation": {"along b": 3.83, "at 49° from c": 3.89, "at 32° from a": 4.3}, "birefringence_at_long_wavelengths": 0.123, "birefringence_at_589_nm": 0.468, "abbe_number": null, "onset_of_direct_absorption_at_1_per_μm_eV": 1.08, "onset_above_band_gap_eV": 0.22, "onset_of_direct_absorption_at_10_per_μm_eV": 1.62, "direct_absorption_at_589_nm_per_μm": 10, "efficiency_of_an_ideal_solar_cell_0.5_μm_thick_by_direct_absorption_percent": 24.5}, "ground_state": {"method": "r²SCAN+rVV10", "program": "dft", "energy_above_hull_meV_per_atom": 74, "magnetic_order": "none"}, "notes_on_the_results": {"notes": ["Every transition is moved up by 0.53 eV, which makes the least direct gap 0.88 eV, as in HSE06. The band gap in HSE06 is 0.86 eV, and without phonons nothing is absorbed between the two.", "The transition across r²SCAN+rVV10's least direct gap, at the zone-boundary point k = (0, 0.5, 0), is forbidden or nearly so: its Kane energy 2|p|²/m is under 0.01 eV. The first transition at that point whose mean Kane energy is 1 eV or more lies 1.61 eV higher.", "Some polarisation reaches 1 per μm at 1.02 eV, and at 1.16 eV all of them do, a spread of 0.13 eV. The first polarisation lies along b and the last at 13° from c, 90° apart.", "Up to 8 eV, the mean ε₂, smoothed by 0.1 eV, has peaks of 4.2 at 1.7 eV and 18 at 3.7 eV.", "Light of 589 nm lies above the direct gap, so the index there is the real part of a complex one, which we haven't tested and which can change fast with the wavelength. The mean index rises by 0.1283 from 656 to 486 nm, for an Abbe number of 23.5, which doesn't count, since the crystal absorbs at or near those wavelengths.", "Sunlight (AM1.5G) offers 52.1 mA/cm² above the band gap of 0.86 eV, of which a film 500 nm thick on a mirror, with no reflection at its front, absorbs 46.4. With only the radiative loss of a perfect absorber with that gap, a film's efficiency would be 24.5%. That is as uncertain as the absorption near the edge.", "The shift exceeds the gap that it corrects, so the strength of the absorption near the edge is uncertain. If p, d or f levels of Tl form a band edge, spin–orbit coupling mixes them, which can brighten a weak or forbidden transition, though not one that parity forbids, and can shrink the spread between polarisations. r²SCAN+rVV10 misplaces the f levels of Ce, so the transitions from or to them are unreliable.", "Spin–orbit coupling, which is left out, narrows the least direct gap by 0.12 eV, and may move the onsets by as much.", "The remaining notes are on the crystal's structure and ground state.", "In r²SCAN+rVV10, a gap as narrow as this crystal's is often half the real one, or less.", "Its Ce comes out tetravalent, with no moment, which is doubtful in a compound without N, O, F or Cl: in our tests Ce was trivalent in all 30 such compounds that had a gap and a measured structure, though most of their formulas ask for that. So the real crystal, if it exists, may have moments on Ce, and then a narrower gap or none, whatever the method's usual error."]}, "run_times": {"this_property": ["HSE06 single point with band energies (8 atoms, 72 k-points, bands at 6 k-points): 3.0 min on 16 vCPUs (Intel Xeon).", "HSE06 single point (8 atoms, 72 k-points): 82 s on 16 vCPUs (AMD EPYC).", "r²SCAN+rVV10 single point with independent-particle optics (8 atoms, 140 k-points, 70-point k-mesh for the optics, 111 bands, k·p interpolation between the k-points): 2.1 min on 4 vCPUs (Intel Xeon).", "r²SCAN+rVV10 single point with independent-particle optics (8 atoms, 140 k-points, 1 k-point for the optics, 23 empty bands): 1.9 min on 4 vCPUs (Intel Xeon).", "Together these used 86 vCPU-minutes."]}}